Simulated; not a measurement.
{"material": "amorphous SiO₂/largely crystalline HfO₂ with an oxide layer of 75% B and 25% Pm", "family": "dipole layers between amorphous silica and largely crystalline hafnia", "design": {"dopant": "B", "codopant": "Pm", "share": 25}, "added_cations_1e14_per_cm2": {"B": 5.44, "Pm": 1.81}, "method": "Learned potentials made this structure. NEP89 quenched the two films, and PET-MAD relaxed them, and then, with every mass set to 25 u, melted the middle of the stack at 5000 K, held it at 3200 K for 4.5 ps, cooled it to 1400 K in 9 ps and then to 100 K, and relaxed it. r²SCAN in our DFT code at 500 eV (PAW, Γ point, dipole correction) then relaxed it for up to 12 steps, towards 0.12 eV/Å. Atoms tagged 0 stayed where the potentials put them, and those tagged 2 moved as one body. The undoped stacks' and crystalline oxides' values were calculated beforehand in our DFT code, with the same PAW files. A threshold shift is the vacuum step of a blank, which is the same stack with a layer of HfO₂, less this stack's. The learned potential is poor for open 4f shells, so it melted La in place of Pm, and only the DFT relaxation tells the two apart. There Pm is trivalent, with its 4f electrons held in the core, so their levels are left out of the gap.", "check_against_measurements": "This method missed its check: for six elements, differences between mean shifts were 0.32 V off, where 0.25 was allowed and predicting no change gives 0.44. That supports a large change's direction, and not its size. The other quantities are unchecked. No measured shift was compared for B. No measured shift was compared for Pm.", "limits": "There is no silicon channel, gate metal or fixed charge, and the layer was put at the interface by hand. The potentials have no explicit long-range electrostatics. PET-MAD's energies favour large dipoles more than r²SCAN's do, so it probably exaggerates differences between layers. The slab's free faces can set its gap. The melt's height is fixed by an assumed volume for each oxide, which the added thickness mostly repeats.", "note": "This is one small glass. Its step scatters from glass to glass by 0.6 to 1.2 V, depending on the layer, so only the mean of many is a prediction. A state's shares are as our DFT code divides it among the atoms, and another division would give other shares.", "caution": "Some of these results are doubtful; see the notes after them.", "zero_of_the_shifts": "The blank only adds HfO₂ to HfO₂, which should shift nothing, yet its vacuum step lies 0.26 ± 0.05 V from that of the stack with no layer, for an unknown cause. So the zero of these shifts is unsure by about that much, and those from the blank were mostly more negative than the measured ones.", "threshold_shift_of_all_cells_V": {"mean": -0.311, "standard_error": 0.077, "cells": 128, "mean_from_the_stack_with_no_layer": -0.047}, "r2SCAN": {"vacuum_step_hafnia_less_silica_eV": -1.195, "slab_gap_eV": 4.407, "highest_filled_state_shares": {"O": 0.93, "Si": 0.0, "Hf": 0.07, "B": 0.0, "Pm": 0.0}, "lowest_empty_state_shares": {"O": 0.39, "Si": 0.0, "Hf": 0.61, "B": 0.0, "Pm": 0.0}, "threshold_shift_V": -0.17, "largest_force_left_eV_per_angstrom": 0.069, "dopants": {"B": {"effective_coordination_number": 2.96, "oxygen_bond_angstrom": 1.372, "share_of_its_oxygens_on_Si": 0.25, "share_of_its_oxygens_on_Hf": 0.5}, "Pm": {"effective_coordination_number": 4.66, "oxygen_bond_angstrom": 2.327, "share_of_its_oxygens_on_Si": 0.33, "share_of_its_oxygens_on_Hf": 0.33}}, "Si_O_Si_bridges": 44, "oxygens_on_one_Si": 8, "O_O_bonds": 0}, "structure_from_the_learned_potentials": {"cell_angstrom": [10.5, 10.5, 29.0], "elements": "O O O O O Si Si O Si Si Si Si O O O O O O Si O O O Si O Si Si O Si Si O O O O O O Si O O O O Si O O O O Si Si Si O O O Si Si Si O O O O O O O Si O O O Si O O Si Si O O Hf O O O Hf Hf O O O O Hf O O Hf O O Hf O Hf O O O Hf O O O O O Hf Hf O O O O O O O Hf O O O O O O O Hf Hf Hf Hf O O O O O Hf O O Hf Hf O O Hf Hf O O Hf Hf O Hf Hf O O O B Pm O O Pm B B O O B O O O O B O O B O", "tags": "00011101110100101100001110110011101000110001010010101100001001111000111112211211212111211122221112222112222221121112112221112222221211211211122111111111111111111111", "positions_angstrom": [[0.65, 7.372, 8.831], [7.923, 1.244, 9.06], [8.606, 9.774, 6.047], [7.121, 1.622, 16.378], [3.151, 0.149, 11.126], [8.198, 6.68, 10.055], [7.054, 9.508, 6.489], [7.21, 6.482, 11.296], [8.06, 2.814, 9.408], [5.776, 6.071, 11.837], [3.577, 5.791, 7.422], [6.097, 8.704, 13.393], [9.646, 9.429, 8.354], [1.666, 3.479, 5.495], [9.009, 8.035, 10.336], [0.365, 2.667, 7.593], [0.704, 4.335, 11.584], [3.15, 4.199, 11.223], [6.63, 6.561, 7.225], [2.725, 1.775, 7.116], [2.504, 6.864, 6.822], [7.392, 6.573, 8.669], [0.637, 1.615, 13.193], [0.752, 1.028, 11.681], [6.177, 3.051, 11.875], [6.426, 0.661, 8.797], [5.566, 0.341, 10.094], [9.694, 4.337, 11.136], [10.016, 9.482, 6.786], [9.395, 3.806, 5.722], [9.382, 2.969, 10.319], [9.308, 5.513, 10.133], [5.286, 9.783, 12.472], [0.58, 0.2, 6.603], [4.978, 1.957, 11.981], [1.262, 1.297, 7.606], [8.175, 3.65, 8.035], [7.003, 2.709, 5.796], [6.757, 3.243, 10.344], [2.24, 6.695, 11.287], [0.353, 3.848, 6.446], [1.536, 0.612, 9.034], [5.041, 6.431, 7.513], [1.885, 2.691, 13.246], [3.737, 4.37, 6.676], [1.824, 6.793, 12.891], [5.783, 1.675, 6.105], [3.136, 2.977, 6.111], [8.75, 4.317, 12.472], [4.432, 2.27, 5.378], [7.685, 8.664, 13.266], [7.929, 3.869, 6.448], [3.192, 5.654, 10.45], [1.605, 0.174, 10.607], [6.676, 9.743, 8.062], [6.801, 7.912, 6.32], [5.627, 1.62, 7.739], [6.175, 0.134, 5.663], [5.514, 7.115, 13.087], [0.434, 5.36, 7.063], [0.163, 8.031, 6.37], [10.314, 8.554, 9.548], [0.841, 9.246, 10.579], [5.738, 4.541, 12.428], [2.793, 7.842, 13.678], [0.928, 6.899, 7.276], [2.892, 5.455, 8.853], [7.207, 5.324, 6.338], [4.72, 0.419, 11.458], [2.053, 4.062, 12.429], [4.71, 6.214, 10.64], [2.294, 5.302, 13.454], [6.791, 2.484, 18.369], [1.555, 0.053, 21.609], [10.299, 8.158, 23.62], [6.804, 6.413, 19.907], [1.349, 10.309, 16.133], [3.302, 1.469, 22.093], [0.098, 1.476, 19.999], [3.323, 6.207, 19.881], [6.804, 0.1, 23.564], [10.056, 3.796, 19.348], [10.3, 6.718, 22.096], [1.52, 6.456, 17.992], [10.162, 9.326, 19.33], [8.468, 5.384, 19.276], [5.051, 7.832, 21.806], [10.396, 8.804, 16.174], [3.394, 7.591, 18.138], [2.925, 9.542, 15.313], [5.052, 9.306, 23.194], [8.562, 5.304, 21.61], [3.301, 0.1, 23.566], [8.548, 7.83, 21.808], [3.315, 2.172, 18.062], [4.902, 8.977, 17.747], [7.369, 2.431, 12.819], [6.798, 8.158, 23.622], [5.051, 2.584, 21.802], [6.803, 5.349, 23.565], [5.052, 4.055, 23.193], [1.602, 10.294, 19.487], [0.289, 7.06, 13.22], [10.304, 5.349, 23.57], [3.302, 5.351, 23.567], [3.302, 8.16, 23.62], [8.562, 0.052, 21.61], [1.554, 5.303, 21.61], [10.304, 0.098, 23.567], [1.407, 5.153, 19.528], [8.796, 1.828, 18.627], [8.552, 2.581, 21.807], [3.283, 1.129, 19.867], [1.554, 0.966, 17.824], [5.776, 8.927, 14.972], [1.551, 7.831, 21.809], [6.704, 3.701, 15.306], [10.474, 7.792, 18.006], [3.3, 6.72, 22.095], [6.799, 6.72, 22.096], [1.552, 9.305, 23.195], [3.969, 3.783, 15.16], [2.302, 3.682, 18.698], [3.306, 9.007, 19.786], [5.056, 0.057, 21.609], [10.303, 2.908, 23.617], [8.552, 9.304, 23.195], [6.8, 2.91, 23.619], [1.554, 2.581, 21.806], [1.554, 4.054, 23.194], [8.27, 10.223, 19.436], [3.304, 2.909, 23.619], [6.718, 1.177, 19.95], [5.25, 5.18, 19.451], [6.801, 1.471, 22.094], [10.25, 6.435, 19.94], [6.751, 9.134, 19.95], [8.555, 4.055, 23.194], [5.058, 10.08, 19.579], [4.952, 3.475, 18.276], [6.019, 10.171, 16.541], [10.303, 1.468, 22.093], [5.053, 5.305, 21.608], [4.847, 6.165, 17.74], [3.252, 7.309, 15.97], [7.476, 4.624, 16.098], [9.054, 7.495, 14.589], [6.973, 3.946, 19.728], [1.805, 8.99, 17.837], [4.931, 5.76, 15.329], [6.406, 2.38, 15.52], [8.606, 3.006, 12.914], [9.676, 2.316, 13.354], [3.104, 1.764, 16.056], [4.033, 2.47, 15.348], [0.714, 0.613, 14.428], [7.648, 9.84, 17.534], [5.159, 0.968, 17.96], [7.762, 4.261, 17.38], [2.983, 8.226, 14.993], [7.527, 5.826, 15.484], [5.252, 1.756, 15.057], [9.85, 2.41, 19.289], [8.918, 6.66, 17.748]]}, "structure_after_r2SCAN": {"cell_angstrom": [10.5, 10.5, 29.0], "elements": "O O O O O Si Si O Si Si Si Si O O O O O O Si O O O Si O Si Si O Si Si O O O O O O Si O O O O Si O O O O Si Si Si O O O Si Si Si O O O O O O O Si O O O Si O O Si Si O O Hf O O O Hf Hf O O O O Hf O O Hf O O Hf O Hf O O O Hf O O O O O Hf Hf O O O O O O O Hf O O O O O O O Hf Hf Hf Hf O O O O O Hf O O Hf Hf O O Hf Hf O O Hf Hf O Hf Hf O O O B Pm O O Pm B B O O B O O O O B O O B O", "tags": "00011101110100101100001110110011101000110001010010101100001001111000111112211211212111211122221112222112222221121112112221112222221211211211122111111111111111111111", "positions_angstrom": [[0.65, 7.372, 8.831], [7.923, 1.244, 9.06], [8.606, 9.774, 6.047], [7.098, 1.656, 16.092], [3.134, 0.129, 11.126], [8.193, 6.681, 10.053], [7.054, 9.508, 6.489], [7.178, 6.452, 11.262], [8.054, 2.814, 9.404], [5.743, 6.046, 11.789], [3.577, 5.791, 7.422], [6.106, 8.641, 13.302], [9.646, 9.429, 8.354], [1.666, 3.479, 5.495], [8.997, 8.036, 10.33], [0.365, 2.667, 7.593], [0.677, 4.345, 11.588], [3.124, 4.207, 11.217], [6.63, 6.561, 7.225], [2.725, 1.775, 7.116], [2.504, 6.864, 6.822], [7.392, 6.573, 8.669], [0.609, 1.641, 13.114], [0.736, 1.097, 11.594], [6.142, 3.032, 11.847], [6.426, 0.661, 8.797], [5.544, 0.335, 10.067], [9.677, 4.344, 11.123], [10.016, 9.482, 6.786], [9.395, 3.806, 5.722], [9.372, 2.975, 10.308], [9.304, 5.52, 10.119], [5.3, 9.728, 12.39], [0.58, 0.2, 6.603], [4.954, 1.931, 11.947], [1.262, 1.297, 7.606], [8.175, 3.65, 8.035], [7.003, 2.709, 5.796], [6.738, 3.23, 10.326], [2.156, 6.688, 11.22], [0.353, 3.848, 6.446], [1.536, 0.612, 9.034], [5.041, 6.431, 7.513], [1.851, 2.713, 13.231], [3.737, 4.37, 6.676], [1.73, 6.811, 12.819], [5.783, 1.675, 6.105], [3.136, 2.977, 6.111], [8.705, 4.312, 12.437], [4.432, 2.27, 5.378], [7.689, 8.576, 13.193], [7.929, 3.869, 6.448], [3.153, 5.66, 10.441], [1.597, 0.174, 10.596], [6.676, 9.743, 8.062], [6.801, 7.912, 6.32], [5.627, 1.62, 7.739], [6.175, 0.134, 5.663], [5.456, 7.071, 13.046], [0.434, 5.36, 7.063], [0.163, 8.031, 6.37], [10.308, 8.552, 9.552], [0.824, 9.252, 10.587], [5.691, 4.522, 12.384], [2.68, 7.938, 13.503], [0.928, 6.899, 7.276], [2.892, 5.455, 8.853], [7.207, 5.324, 6.338], [4.705, 0.392, 11.433], [2.032, 4.089, 12.428], [4.667, 6.228, 10.615], [2.275, 5.357, 13.417], [6.822, 2.476, 18.116], [1.594, 0.034, 21.361], [10.338, 8.139, 23.371], [6.851, 6.401, 19.631], [1.386, 10.302, 15.949], [3.341, 1.45, 21.845], [0.089, 1.461, 19.76], [3.374, 6.191, 19.638], [6.842, 0.081, 23.316], [10.098, 3.793, 19.09], [10.339, 6.699, 21.848], [1.584, 6.426, 17.751], [10.205, 9.306, 19.104], [8.504, 5.382, 18.984], [5.089, 7.814, 21.558], [10.437, 8.77, 15.971], [3.456, 7.576, 17.896], [2.993, 9.58, 15.156], [5.09, 9.287, 22.946], [8.601, 5.285, 21.362], [3.34, 0.081, 23.318], [8.587, 7.811, 21.56], [3.336, 2.15, 17.845], [4.974, 8.953, 17.549], [7.332, 2.43, 12.81], [6.836, 8.14, 23.374], [5.09, 2.565, 21.554], [6.842, 5.33, 23.317], [5.09, 4.036, 22.945], [1.65, 10.25, 19.271], [0.193, 7.004, 13.177], [10.343, 5.33, 23.321], [3.34, 5.332, 23.319], [3.341, 8.141, 23.372], [8.601, 0.034, 21.362], [1.592, 5.284, 21.362], [10.342, 0.079, 23.319], [1.446, 5.139, 19.28], [8.824, 1.85, 18.357], [8.59, 2.562, 21.559], [3.319, 1.106, 19.641], [1.568, 0.94, 17.646], [5.757, 8.89, 14.855], [1.59, 7.812, 21.561], [6.542, 3.776, 15.183], [10.543, 7.762, 17.792], [3.339, 6.701, 21.847], [6.838, 6.701, 21.848], [1.59, 9.286, 22.947], [3.864, 3.814, 15.016], [2.337, 3.652, 18.508], [3.356, 8.977, 19.563], [5.095, 0.038, 21.361], [10.342, 2.889, 23.369], [8.591, 9.285, 22.947], [6.838, 2.891, 23.37], [1.593, 2.562, 21.558], [1.593, 4.035, 22.946], [8.331, 10.24, 19.194], [3.342, 2.89, 23.371], [6.755, 1.171, 19.699], [5.288, 5.162, 19.205], [6.839, 1.452, 21.846], [10.278, 6.433, 19.674], [6.822, 9.138, 19.703], [8.594, 4.036, 22.946], [5.11, 10.061, 19.346], [4.973, 3.444, 18.086], [6.052, 10.18, 16.331], [10.342, 1.449, 21.845], [5.091, 5.286, 21.36], [4.883, 6.115, 17.474], [3.314, 7.321, 15.733], [7.408, 4.673, 15.899], [9.036, 7.489, 14.578], [7.028, 3.941, 19.464], [1.855, 8.957, 17.621], [4.903, 5.731, 15.136], [6.318, 2.423, 15.3], [8.573, 3.007, 12.88], [9.647, 2.321, 13.308], [3.041, 1.755, 15.852], [3.948, 2.498, 15.145], [0.688, 0.57, 14.279], [7.7, 9.884, 17.292], [5.176, 0.957, 17.724], [7.807, 4.279, 17.135], [3.003, 8.269, 14.8], [7.433, 5.872, 15.277], [5.17, 1.802, 14.842], [9.874, 2.412, 19.037], [9.0, 6.64, 17.416]]}, "notes_on_the_results": {"known_limit": "Where our DFT code holds a lanthanide's 4f shell in the core, it uses pslibrary's PAW files with an added f projector. That projector was set by agreement with VASP, so a repeat in VASP isn't wholly independent. "}, "run_times": ["melt and quench of 2 cells with the learned potential PET-MAD, 64 runs (164 atoms): 3,337 to 7,454 s each on 4 vCPUs (AMD EPYC).", "r²SCAN relaxation in our DFT code, 128 runs (164 atoms): 127 to 736 s each on 16 vCPUs (AMD EPYC, Intel Xeon).", "HSE06 single point in our DFT code, 4 runs (164 atoms): 388 to 731 s each on 16 vCPUs (AMD EPYC, Intel Xeon)."]}